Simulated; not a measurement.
{"formula": "BiInO3", "space_group": "Pna2_1", "property": "point defect", "of": {"defect": "interstitial H"}, "method": {"name": "HSE06 supercell at one k-point, with the atoms held where r²SCAN left them after a search in PBEsol, and corrected for its size", "program": "VASP 6.6.1, with our DFT code for the band gap and the permittivities, and pydefect 0.10.1 for the correction", "known_error": "Hydrogen's levels were 0.09 eV from measured ones on average in eight semiconductors, though in wide gaps it came out deep where a shallow state is also seen."}, "notes": ["Charges from +1 to −1 were calculated, in a supercell of 80 atoms whose images lie 11.2 Å apart. There, at one mean-value k-point, away from Γ, VASP relaxed eleven defect structures with PBEsol, and then, with r²SCAN, the best at each charge that the defect held. A relaxation stops, often at its first step in the second functional, once it is predicted to gain under 4 meV more in the first or 8 meV in the second, and that gain is counted. One that runs out of steps may have up to 50 meV left. The size correction (after Kumagai and Oba) uses a static permittivity of 18 to 79 by axis.", "Only its likeliest places were calculated, so a lower one may have been missed. Only the nearest neighbours are listed, so longer bonds may be left out.", "In such a compound of Bi, HSE06's gap may be too wide as well as too narrow, and the levels' depths err with it.", "The remaining notes are on the crystal's structure and ground state.", "With spin–orbit coupling a gap in r²SCAN is usually too narrow, so it needn't be nearer the real one than the gap without."], "values": {"host_band_gap_eV": 4.18, "stable_charges": [1, -1], "transition_levels": [{"charges": "+1/-1", "above_valence_band_eV": 3.13, "below_conduction_band_eV": 1.05}]}, "structure": {"cell": {"a": 5.965, "b": 5.624, "c": 8.436}, "sites": [["Bi", "4a", 0.062, 0.0049, 0], ["In", "4a", 0.0023, 0.5023, 0.2208], ["O", "4a", 0.0457, 0.611, 0.4619], ["O", "4a", 0.1671, 0.163, 0.2254], ["O", "4a", 0.2045, 0.197, 0.6427]], "relaxed_in": "r²SCAN", "starting_structure": "a calculated one from the Materials Project"}, "ground_state": {"method": "r²SCAN", "program": "our DFT code", "energy_above_hull_meV_per_atom": 29, "magnetic_order": "none"}, "notes_on_the_results": {"notes": ["VASP then ran HSE06 on four of the defect's structures and on the perfect cell, with the atoms held. Those are the states that were stable in r²SCAN or might become so, and the hybrid hasn't tested any other charge. The valence-band top is the perfect cell's highest level, moved by r²SCAN's step from its k-point to the true top, and the gap of 4.2 eV is HSE06's by our DFT code. These values leave out spin–orbit coupling, which narrows the ground state's gap by 0.41 eV.", "As the Fermi level rises through the gap, the defect's charge goes from +1 to −1. (+1/−1) lies 3.13 eV above the valence-band top and 1.05 eV below the conduction-band bottom. It takes more than one electron at once (negative U), and there the charge 0 lies 0.54 eV higher.", "Counting from the valence-band top, the study from r²SCAN's energies, in the same gap, has (+1/−1) at 3.05 eV.", "At a charge of +1, it has 1 O at 1.01 Å. At a charge of −1, it has 1 Bi at 1.88 Å.", "The remaining notes are on the crystal's structure and ground state.", "Without spin–orbit coupling, a wide gap in r²SCAN of an oxide of Bi is typically within about 10% of the measured edge of absorption."]}, "run_times": {"this_property": ["Our DFT code, r²SCAN single point (20 atoms, 36 k-points): 16 s on 4 vCPUs (AMD EPYC).", "Our DFT code, HSE06 single point with band energies (20 atoms, 24 k-points, bands at 7 k-points): 2.0 min on 16 vCPUs (AMD EPYC).", "Our DFT code, r²SCAN single point with band energies (20 atoms, 64 k-points, bands at 4 k-points): 19 s on 4 vCPUs (AMD EPYC).", "Our DFT code, r²SCAN DFPT Γ-point phonons, permittivity and Born charges with their ground state (20 atoms, 36 k-points, further k-points of its own for the field's response): 62 s on 16 vCPUs (AMD EPYC).", "pydefect, finite-size charge corrections, 21 runs: 2 to 3 s each on 4 vCPUs, summing to 46 s.", "Its runs, timed or not, include those on the perfect crystal, and the semilocal search for the defect's structures."]}}